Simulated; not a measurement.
{"formula": "Mg6In2Sn", "space_group": "P4_2/mnm", "property": "Mössbauer parameters", "of": {"nucleus": "119Sn"}, "method": {"name": "r²SCAN", "program": "dft", "known_error": "In our tests its isomer shifts missed 27 measured ones by 0.12 mm/s on average, and its splittings were typically a quarter off, and too large for tin(II)."}, "notes": ["The parameters are for atoms at rest. Velocities are for the γ ray of 23.87 keV. The splitting has the sign of eQVzz, for the excited level's tabulated quadrupole moment Q of −132 mb (Stone, IAEA, INDC(NDS)-0833, 2021).", "The isomer shift is against CaSnO₃ or SnO₂, from the density at the nucleus by a straight line that is fitted to the measured shifts of 27 sites. How well it ranks similar crystals hasn't been tested.", "Spin–orbit coupling is left out, which can move the gradients at and beside In and Sn. In our tests it moved some heavy elements' by next to nothing, and Bi's in Bi₂Se₃ by over half."], "structure": {"cell": {"a": 9.515, "c": 4.534}, "sites": [["Mg", "4f", 0.347, 0.347, 0], ["Mg", "8i", 0.0104, 0.3326, 0], ["In", "4g", 0.3146, 0.6854, 0], ["Sn", "2a", 0, 0, 0]], "relaxed_in": "r²SCAN", "starting_structure": "a calculated one from the Alexandria database"}, "values": {"sites": {"Sn": {"isomer_shift_mm_per_s": 2.39, "quadrupole_splitting_mm_per_s": 0.94, "Vzz_1e21_V_per_m2": -10.8, "asymmetry": 0.52, "Vzz_axis": "at right angles to c"}}}, "ground_state": {"method": "r²SCAN", "program": "dft", "energy_above_hull_meV_per_atom": 80, "magnetic_order": "none"}, "notes_on_the_results": {"notes": ["At Sn, a coarser mesh of k-points changes the quadrupole splitting by 0.06 mm/s.", "By Löwdin's projections, Sn's valence shell holds 1.75 s and 3.43 p electrons, of which the p orbital along the axis of Vzz holds 1.37 electrons, and the two across it 1.03 each on average. These counts move charge from anions to cations, so they compare only between sites with like neighbours, and to about 0.03 electron. In our tests such counts followed large changes of a gradient, but not always those of about 10%. In a few test crystals an s electron was worth about +3.6 mm/s of shift, and a p electron −0.4."]}, "run_times": {"this_property": ["r²SCAN single point with electric field gradients, 2 runs (18 atoms): 7 s (216 k-points) and 10 s (448 k-points) on 16 vCPUs (AMD EPYC).", "r²SCAN single point (18 atoms, 216 k-points): 12 s on 16 vCPUs (AMD EPYC).", "Together these used 7.7 vCPU-minutes."]}}